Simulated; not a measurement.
{"formula": "Li4Au5", "space_group": "I4/mmm", "property": "optical response and colour of a metal", "method": {"name": "r²SCAN", "program": "dft", "known_error": "In our tests on 21 metals, its reflectance near 633 nm missed the measured one by 4 percentage points in the median, but by 19 to 28 in copper, TiN and AuAl₂, and in an earlier test by 38 in VN."}, "notes": ["The spectrum is that of independent particles, without local fields or spin–orbit coupling. The free electrons' damping isn't calculated, but taken as 0.1 eV. The transitions between bands are smeared by 0.1 eV, and their lifetimes, which would smooth peaks and dips, are left out.", "A reflectance is a flat surface's at normal incidence, and the colour is that of its mirror reflection in daylight. They and ε are means over polarisations. The film is free-standing and has that mean ε, and the sunlight is AM1.5G. The sphere is far smaller than the wavelength, and a value for a range is a mean over photon energy.", "r²SCAN puts the filled d bands of Au too high, so any transitions from them begin too low, in a true metal by some tenths of an eV.", "The lowest plasmon is taken as the first energy at which ε₁ rises through zero with an ε₂ under 2, or under 5 if that zero is sharp."], "values": {"unscreened_plasma_energy_of_free_electrons_eV": 4.87, "least_unscreened_plasma_energy_over_polarisations_eV": 4.66, "polarisation_of_plasmon_and_onset": "along c", "lowest_plasmon_eV": null, "interband_onset_eV": null, "reflectance_percent": {"450 nm": 56, "550 nm": 67, "633 nm": 70, "650 nm": 71}, "permittivity_at_633_nm": {"ε1": -14, "ε2": 14}, "interband_ε2": {"0.5 eV": 41, "0.75 eV": 97, "1 eV": 39, "1.25 eV": 28, "1.5 eV": 25, "2 eV": 13, "3 eV": 6.2, "5 eV": 5.0}, "plasmonic_quality_−ε1/ε2_at_633_nm": 0.96, "colour_CIELAB": {"L*": 85, "a*": 0, "b*": 9, "C*": 9}, "sunlight_absorbed_by_an_opaque_piece_percent": 31, "daylight_through_a_10_nm_film_percent": 34, "width_of_hyperbolic_range_eV": 0.0, "absorption_of_a_small_sphere_in_water_um2_per_um3": {"400 to 700 nm": 27, "700 to 1350 nm": 4.0}, "mean_interband_ε2_from_800_to_2500_nm": 45}, "structure": {"cell": {"a": 8.365, "c": 4.043}, "sites": [["Li", "8h", 0.3325, 0.3325, 0], ["Au", "2a", 0, 0, 0], ["Au", "8i", 0.326, 0, 0]], "relaxed_in": "r²SCAN", "starting_structure": "a calculated one from the Alexandria database"}, "ground_state": {"method": "r²SCAN", "program": "dft", "energy_above_hull_meV_per_atom": 17, "magnetic_order": "none"}, "notes_on_the_results": {"notes": ["The free electrons' plasma energy is 4.87 eV (4.7 across c and 5.3 along c). The plasmon is given for light polarised along c, where the crystal conducts best. That polarisation's ε₁ first rises through zero at 7.43 eV, but with an ε₂ of 2.5 that is too damped to count as a plasmon. With such a loss a zero counts only if its width is under a fifth of its energy, and this one's width is more than that energy. That polarisation has no plasmon up to 21 eV.", "Up to 8 eV, the mean ε₂ of the transitions between bands has a local peak of 98 at 0.8 eV. For light polarised along c, the ε₂ of the transitions between bands is already over 1 at 0.3 eV, the lowest energy that is looked at, so no onset is given.", "At 633 nm, by axis, ε is −16 + 15i across c and −8.6 + 13i along c. Depending on the polarisation, it reflects 74% across c and 63% along c, a contrast of 11 points.", "The absorption of a small sphere of it in water has no strong, clear peak between 0.5 and 5 eV, but rises to 92 μm² per μm³ by 5 eV. The sphere's plasmon needs ε₁ near −3.5 and a small ε₂.", "From 7.44 eV to 8 eV, the highest that is looked at, ε₁ is negative for one polarisation and positive for another, and that is the widest of several such stretches. But to count as hyperbolic it has to be larger in size than ε₂ in both, and no such range is 0.05 eV wide. Within that stretch it comes nearest at 7.99 eV, where ε is −0.27 + 1.9i across c and 0.24 + 2.2i along c."]}, "run_times": {"this_property": ["r²SCAN single point with independent-particle optics (9 atoms, 648 k-points, 98 bands, k·p interpolation between the k-points): 69 s on 4 vCPUs (Intel Xeon)."]}}